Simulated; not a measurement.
{"step": "Si2H6* → SiH3SiH2* + H*", "face": "C49-TiSi₂(021)", "about": "Part of a network of reactions for the thermal atomic layer deposition of TiSi2 on itself. The slab was cut from the crystal at rev-vdW-DF2's lattice (a = 3.537, b = 13.585, c = 3.572 Å), and is 8.6 Å thick, with its lowest 56% of atoms held and Si outermost. In rev-vdW-DF2 it had the lowest surface energy, by only 0.1%, of 34 endings of 9 low-index faces that aren't polar, each in its smallest cell, at chemical potentials midway between those of the film's equilibria with its two neighbouring solids. In rev-vdW-DF2's tests of this slab with Cl, CO and an adatom, a finer k-mesh than the energies' moved an energy of adsorption by up to 0.010 eV (0.7%), a wider cell (where the site was the same) by 0.01 eV (0.8%), and more held layers by 0.04 eV (3.3%), where the percentages are of those energies' mean size. By rev-vdW-DF2's static energies this ending would take up more Si even at the film's Si-poor limit, so a lone fragment here binds to a face that would probably be partly covered. The solid TiSi2 of a cycle's reactions is the usual form, against which this one's static energy is -0.015 eV an atom in rev-vdW-DF2. The film is taken to be this form of the crystal, though it may grow in another, or be amorphous.", "method": "Plane-wave PAW DFT in our DFT code. rev-vdW-DF2 made the structures and vibrations, from starts that learned potentials proposed, and r²SCAN+rVV10, optB88-vdW and RPBE are single points on those structures. optB88-vdW is close kin to rev-vdW-DF2, so their agreement shows little, and RPBE has no dispersion, so it binds large fragments too weakly. A star marks what is adsorbed. Each fragment is alone in its cell on a clean face, where a film that grows is crowded and rough. Energies are electronic, with no zero-point energy unless they say so. The slab is Ti30Si60, with its lowest 50 atoms held, in a cell of 1.36 nm² by 27.5 Å, with a dipole correction. Its k-mesh is 2×2 shifted for structures and 3×3 for energies, which are extrapolated from a Gaussian smearing of 0.2 eV. Each energy had a search for lower electronic states. rev-vdW-DF2's also tested for a magnet, and the other methods have spin only where it found one. Wavenumbers are with the slab held still, so by the reduced mass the stretch of a bond to one of its atoms is too low, by up to about half where that atom is much the lighter. Reactants and products are each at their lowest found, and apart, from runs that aren't among those timed here. For a metal complex that any cycle doses, a whole silane, H2, O2, O3 and N2O, that is only among the forms in which it lands from the gas. Free molecules and solids were relaxed in rev-vdW-DF2 too, in cells and meshes of their own, and each method has one cutoff for them and the slab. Atoms count as bonded within 1.22 times the sum of their covalent radii plus 0.1 Å, and hollows of different stacking aren't told apart.", "search": "The learned potential PET-MAD began 18 scans and 40 guesses with the bonds half made, and refined the lowest, which it also tried at 24 other places. Another learned potential climbed from 32 copies of the lowest tops. DFT tried 4 of the lowest paths, and a lower one may exist. Moves between sites and conformers are taken to be faster than the step. One calculator jumped between all these structures, which is the likely cause of any warning on its trajectory's energy.", "known_errors": ["Against 15 barriers of small molecules on Ru, Rh, Ir and NiAl, derived from measurements (three are those of functionals that match molecular beams, one of them RPBE), the mean absolute error was 0.41 eV (46% of the mean size) in rev-vdW-DF2, 0.50 (55%) in r²SCAN+rVV10, 0.35 (39%) in optB88-vdW and 0.16 (18%) in RPBE. On average rev-vdW-DF2 put the 7 from the gas 0.56 eV (77%) too low, the 5 splittings on the surface 0.29 eV (31%) too low and the 3 recombinations 0.28 eV (22%) too high. In rev-vdW-DF2, 29 differences between them of over 0.2 eV (0.87 on average) were 58% off, and 86% had the right sign. So rev-vdW-DF2 missed our pass mark (0.2 eV and 25%, with differences under 50% off and 85% right in sign). RPBE met it. Trends between faces are barely tested. No measured case had a halogen, a precursor or a large ligand, or was on Mo or a silicide.", "A random 162 steps were searched again on PET-MAD alone, about three times as hard and from another seed. In rev-vdW-DF2 its top was over 0.1 eV lower (about 14% of a typical barrier) in 24, and that much higher in 11. Only 10 of the lower ones were converged saddles that lead to the products, and those were at most 0.5 eV lower.", "As a test of the program alone, VASP made r²SCAN+rVV10 single points on the same structures for 1099 steps of smaller fragments without spin. Its barriers differed from our DFT code's by a mean 0.004 eV (0.6% of their mean size), and by at most 0.03."], "outcome": "The top is a saddle that was converged on DFT's forces, with a negative curvature along its mode. DFT relaxations from its two sides gave the structures before and after it. Those could stop at 0.05 eV/Å, so either may be a shelf and no true minimum.", "top_above_the_reactants_eV": {"rev-vdW-DF2": 0.08, "r²SCAN+rVV10": 0.04, "optB88-vdW": 0.14, "RPBE": 0.13, "range": "0.10 eV, of values near zero (0.10 eV without RPBE)"}, "top_above_the_free_molecule_eV": {"rev-vdW-DF2": -0.3, "r²SCAN+rVV10": -0.3, "optB88-vdW": -0.25, "RPBE": 0.51, "range": "0.81 eV, 238% of their mean size (0.05 eV without RPBE)", "signs": "differ, but only by RPBE's"}, "reaction_energy_eV": {"rev-vdW-DF2": -1.21, "r²SCAN+rVV10": -1.38, "optB88-vdW": -1.03, "RPBE": -0.91, "range": "0.47 eV, 42% of their mean size (0.35 eV without RPBE)", "signs": "agree"}, "rates": {"about": "By transition-state theory, at kT/h over the highest in free energy of the top and the two sides, with no tunnelling, diffusion or count of equivalent paths. Where two fragments meet, a constant is per site, and is to be multiplied by both coverages. The adsorbate's atoms vibrate harmonically on a rigid slab, with imaginary modes and those under 50 cm⁻¹ raised to that, which understates the entropy of what is loosely bound.", "°C": [200, 300, 400], "forward": {"rev-vdW-DF2_zero_point_change_to_the_top_eV": -0.08, "rev-vdW-DF2_prefactor_over_the_top_at_300_°C_per_s": "2.6e+12", "log10_rate_constant_per_s": {"rev-vdW-DF2": [12.4, 12.4, 12.5], "r²SCAN+rVV10": [12.8, 12.7, 12.7], "optB88-vdW": [11.7, 11.9, 12.0], "RPBE": [11.9, 12.0, 12.1], "range": [1.1, 0.8, 0.7], "range_without_RPBE": [1.1, 0.8, 0.7]}}, "backward": {"rev-vdW-DF2_zero_point_change_to_the_top_eV": -0.05, "rev-vdW-DF2_prefactor_over_the_top_at_300_°C_per_s": "1.5e+14", "log10_rate_constant_per_s": {"rev-vdW-DF2": [0.8, 3.3, 5.0], "r²SCAN+rVV10": [-0.6, 2.1, 3.9], "optB88-vdW": [2.1, 4.3, 5.8], "RPBE": [3.5, 5.5, 6.8], "range": [4.1, 3.4, 2.9], "range_without_RPBE": [2.7, 2.2, 1.9]}}, "from_the_gas": {"about": "Of an ideal gas that is trapped at every collision, and then either leaves or takes this step, on 15 sites a nm².", "collisions_per_site_and_s_at_10_Pa": [10000.0, 9300.0, 8600.0], "log10_chance_per_collision": {"rev-vdW-DF2": [-0.3, -0.6, -0.8], "r²SCAN+rVV10": [-0.3, -0.6, -0.8], "optB88-vdW": [-0.6, -1.0, -1.2], "RPBE": [-8.6, -7.6, -6.8], "range": [8.3, 7.0, 6.0], "range_without_RPBE": [0.3, 0.4, 0.4]}}}, "in_rev-vdW-DF2": {"apart": {"Si2H6*": "Si to 1 Ti; H to 1 Ti", "H*": "H to 1 Si", "SiH3SiH2*": "Si to 1 Si and 1 Ti; H to 1 Ti (×2); Si to 1 Ti"}, "along_the_path": {"before": {"eV_against_the_top_on_the_structures_mesh": -0.08, "parting_Si1–H2_Å": 1.55, "bonded": "Si to 1 Ti; H to 1 Ti"}, "top": {"eV_against_the_top_on_the_structures_mesh": 0.0, "parting_Si1–H2_Å": 1.81, "bonded": "Si to 1 Si and 1 Ti; H to 1 Si and 1 Ti"}, "after": {"eV_against_the_top_on_the_structures_mesh": -0.86, "parting_Si1–H2_Å": 3.0, "bonded": "Si to 1 Si and 1 Ti; H to 1 Si and 1 Ti; H to 1 Ti"}}, "at_the_top": {"bonds_to_the_slab_Å": {"Si1–Si(s)": [2.73], "Si1–Ti(s)": [2.83], "H2–Ti(s)": [1.84], "H2–Si(s)": [1.89]}, "own_bonds_Å": {"Si1–H2": 1.81, "Si1–H3": 1.51, "Si1–H4": 1.52, "Si1–Si5": 2.36, "Si5–H6": 1.49, "Si5–H7": 1.5, "Si5–H8": 1.5}, "bader_charge_e": -0.39, "bader_charges_e": {"Si1": 1.37, "H2": -0.5, "H3": -0.63, "H4": -0.62, "Si5": 1.94, "H6": -0.65, "H7": -0.64, "H8": -0.66}, "work_function_eV": {"clean": 4.95, "with_it": 4.96}, "d_band_centre_of_the_bonded_atoms_when_clean_eV": 1.01, "largest_move_of_a_slab_atom_Å": 0.15, "wavenumbers_cm-1": "219i 46 61 107 119 146 249 368 402 465 540 554 663 701 841 894 909 912 1400 1985 2048 2130 2143 2151", "structure_Å": "Si1 0.00 0.00 1.68; H2 -0.04 1.47 0.62; H3 0.57 -1.38 1.86; H4 0.93 0.87 2.50; Si5 -2.00 0.18 2.93; H6 -2.52 1.58 2.87; H7 -1.63 -0.13 4.35; H8 -3.08 -0.75 2.50; Ti(s) 0.39 0.76 -1.02; Si(s) -1.31 -1.19 -0.41; Si(s) 0.24 3.25 0.03"}}, "notes": ["Si2H6* is taken as it lands from the gas, with no full bond from its Si to the slab. A form with one may be much lower, and may be the one in which it lands on another face.", "In RPBE the reactant lies above the free molecule at this structure, so that method's rates here mean little."], "run_times": ["a search for a fragment's poses with the learned potential PET-MAD (98 atoms): 341 s on 16 vCPUs (AMD EPYC).", "a search for a step's saddles with the learned potential PET-MAD (98 atoms): 1,213 s on 16 vCPUs (AMD EPYC).", "rev-vdW-DF2 search for a saddle and its ends in our DFT code, with the learned potential PET-MAD choosing the steps, 2 runs (98 atoms): 755 to 1,489 s each on 16 vCPUs (Intel Xeon).", "rev-vdW-DF2 relaxation of a slab in our DFT code (90 atoms): 52 s on 16 vCPUs (Intel Xeon).", "rev-vdW-DF2 single point on a slab in our DFT code, with a search for lower electronic states, 3 runs (90 to 98 atoms): 22 to 999 s each on 16 vCPUs (AMD EPYC, Intel Xeon).", "r²SCAN+rVV10 single point on a slab in our DFT code, with a search for lower electronic states, 2 runs (90 to 98 atoms): 124 to 498 s each on 16 vCPUs (AMD EPYC, Intel Xeon).", "optB88-vdW single point on a slab in our DFT code, with a search for lower electronic states, 2 runs (90 to 98 atoms): 68 to 71 s each on 16 vCPUs (Intel Xeon).", "RPBE single point on a slab in our DFT code, with a search for lower electronic states, 2 runs (90 to 98 atoms): 35 to 38 s each on 16 vCPUs (AMD EPYC).", "searches for saddles and their ends with a learned potential, and not DFT (98 atoms): 20 s on one shared H100.", "rev-vdW-DF2 force constants of an adsorbate by finite differences in our DFT code, 2 runs (98 atoms): 255 to 293 s each on 16 vCPUs (AMD EPYC)."]}